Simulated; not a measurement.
{"formula": "Sc2MnGeSi", "space_group": "C2/m", "property": "Bader charges", "method": {"name": "r²SCAN, with Bader's analysis of the density", "program": "our DFT code", "known_error": "In our tests on over 100 crystals, our DFT code's and VASP's mean charges of an element differed by 0.01 e in the median, and by about 0.3 e at most, in perchlorates, where our DFT code's match a calculation with all the electrons."}, "notes": ["A Bader charge is not an oxidation state: in a salt it's usually smaller, and in an alloy it also counts how the atoms share the space.", "Our own script averages the atoms' charges, and gives any maximum of the density on a bond between two like atoms of a non-metal or metalloid to those atoms.", "Electrons between the atoms, as in an electride, count as an atom's unless the density has a maximum there.", "The remaining notes are on the crystal's structure and ground state.", "r²SCAN can give a metal moments that are too large, or that the real one lacks, and can choose the wrong order."], "structure": {"cell": {"a": 10.276, "b": 4.02, "c": 9.605, "beta": 117.9}, "sites": [["Sc", "4i", 0.0069, 0, 0.1747], ["Sc", "4i", 0.1846, 0, 0.6109], ["Mn", "4i", 0.2746, 0, 0.1295], ["Ge", "4i", 0.4764, 0, 0.6183], ["Si", "4i", 0.3662, 0, 0.934]], "relaxed_in": "r²SCAN", "starting_structure": "a calculated one from the Open Quantum Materials Database"}, "values": {"mean_charges_e": {"Sc": 1.5, "Mn": -0.06, "Ge": -1.64, "Si": -1.31}, "mean_basin_volumes_Å3": {"Sc": 11.9, "Mn": 15.7, "Ge": 27.3, "Si": 20.8}}, "ground_state": {"method": "r²SCAN", "program": "our DFT code", "energy_above_hull_meV_per_atom": 0, "magnetic_order": "antiferromagnetic"}, "run_times": {"this_property": ["Our DFT code, r²SCAN single point with Bader charges (10 atoms, 540 k-points, spin-polarised): 69 s on 16 vCPUs (AMD EPYC)."]}}